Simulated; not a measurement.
{"formula": "CoNi3Pd", "space_group": "P2_1/m", "property": "magnetic ground state among collinear orders", "method": {"name": "r²SCAN", "program": "dft", "known_error": "On metals of V to Ni other than oxides and halides in our tests, it told rightly whether a magnet has a net moment or is an antiferromagnet in 82 of 96, made strong magnets' net moments 14% too large on average, and gave moments to 13 of 22 that have no magnetic order. Its competing phases and elements may have used any of our builds. Put on one zero, their energies agreed within 0.13 meV per atom in nine of ten, but about one magnetic run in fifty ended in another state."}, "notes": ["The moments are spins alone, and a site's is that within a sphere whose radius is about 0.4 of its atom's shortest bond.", "A label such as Ni1 counts that element's sites, in the structure's order.", "Moments that are too large can reverse the polarisation's sign, as they do in iron.", "r²SCAN puts the magnetic metals Cr, Fe and Co too low in energy beside many of their compounds, so one that has been made can seem unstable, most of all where that element is among its competing phases.", "In our tests r²SCAN made most magnetic metals' net moments too large, a few by over half. A weak moment can be several times too large, and even a large one may not be real."], "caution": "Some of these results are doubtful; see the notes after them.", "structure": {"cell": {"a": 6.304, "b": 2.547, "c": 7.591, "beta": 107.86}, "sites": [["Co", "2e", 0.0942, 0.25, 0.1415], ["Ni", "2e", 0.4936, 0.25, 0.2506], ["Ni", "2e", 0.6857, 0.25, 0.0221], ["Ni", "2e", 0.6933, 0.25, 0.5724], ["Pd", "2e", 0.1283, 0.25, 0.6635]], "relaxed_in": "r²SCAN", "starting_structure": "a calculated one from the Alexandria database"}, "values": {"magnetic_order": "ferromagnetic", "kind_of_order_is_decided_in_this_method": true, "net_moment_μB_per_formula_unit": 4.47, "magnetisation_T": 0.9, "site_moments_μB": {"Co": 2.08, "Ni1": 0.84, "Ni2": 0.84, "Ni3": 0.83, "Pd": 0.24}, "spin_polarisation_at_fermi_level_percent": -77, "list_of_orders": [{"order": "parallel spins", "energy_meV_per_magnetic_atom": 0}, {"order": "spins opposed in all of the Ni1–Ni3 pairs at 2.38 Å, none of the Ni1–Ni2 pairs at 2.40 Å and none of the Co–Ni2 pairs at 2.45 Å", "energy_meV_per_magnetic_atom": 23}, {"order": "spins opposed in none of the Ni1–Ni3 pairs at 2.38 Å, 1/3 of the Ni1–Ni2 pairs at 2.40 Å and none of the Co–Ni2 pairs at 2.45 Å", "energy_meV_per_magnetic_atom": 33}]}, "ground_state": {"method": "r²SCAN", "program": "dft", "energy_above_hull_meV_per_atom": 88}, "notes_on_the_results": {"notes": ["By their coarse meshes of k-points, the list's energies can be several meV off.", "The polarisation is averaged over about 0.1 eV, and is negative since it favours the minority spin.", "This is the lowest state found from 39 collinear starts. The list's distances and energies, per Co or Ni atom, are from rougher runs with fewer k-points, on the structure relaxed from parallel spins. With the two compared states relaxed and with the full k-points, the best other state lies 23 meV per Co or Ni atom higher. The list leaves out further states, from +47 up."]}}